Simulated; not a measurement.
{"formula": "NaCrSeS", "space_group": "R3m", "property": "effective masses", "method": {"name": "r²SCAN without spin–orbit coupling or phonons, as the bare bands' conductivity masses, averaged over each edge's carriers at 300 K", "program": "The DFT code and BoltzTraP2 26.3.1", "known_error": "We have no test on magnets or on bands as narrow as its holes', whose masses depend strongly on the functional, and whose real carriers often hop as small polarons."}, "notes": ["A carrier's mass is the harmonic mean over directions.", "The distance to the next band is the least at one k-point, among the states within 0.1 eV of the edge.", "A density-of-states mass is that of one band with both spins which would hold as many carriers.", "Spin–orbit coupling splits a degenerate valence top, and can make the holes' density-of-states mass lighter.", "The moments are held in their order, which a real crystal may have lost at 300 K. Another order, even of nearly the same energy, can halve or double a heavy mass.", "Coordinates of k are in the reciprocal axes of the conventional cell.", "The remaining notes are on the crystal's structure and ground state.", "r²SCAN can choose the wrong magnetic order, or give one to a crystal that really has none."], "caution": "The crystal's structure or ground state is in some doubt; see the notes after the results.", "structure": {"cell": {"a": 3.666, "c": 19.843}, "sites": [["Na", "3a", 0, 0, 0], ["Cr", "3a", 0, 0, 0.4909], ["Se", "3a", 0, 0, 0.2284], ["S", "3a", 0, 0, 0.7606]], "relaxed_in": "r²SCAN", "starting_structure": "a calculated one from the Open Quantum Materials Database"}, "values": {"electron_mass_mₑ": 0.65, "electron_masses_by_direction_mₑ": {"in the ab plane": 0.56, "along c": 0.94}, "electron_density_of_states_mass_mₑ": 1.7, "effective_density_of_conduction_states_at_300_K_per_cm3": 5.6e+19, "conduction_bottom_at": "near k = (0.26, 0, 0.99)", "distance_to_the_next_conduction_band_of_its_spin_eV": 0.75, "distance_to_the_conduction_bottom_of_the_other_spin_eV": 0.54, "hole_mass_mₑ": 3.3, "hole_masses_by_direction_mₑ": {"in the ab plane": 2.6, "along c": 8.7}, "hole_density_of_states_mass_mₑ": 4.4, "effective_density_of_valence_states_at_300_K_per_cm3": 2.3e+20, "valence_top_at": "Γ", "distance_to_the_next_valence_band_of_its_spin_eV": 0.0, "distance_to_the_valence_top_of_the_other_spin_eV": 0.04}, "ground_state": {"method": "r²SCAN", "program": "dft", "energy_above_hull_meV_per_atom": 7, "magnetic_order": "ferromagnetic", "kind_of_order_is_decided_in_this_method": false}, "notes_on_the_results": {"notes": ["Two bands of one spin meet at the valence top, to within 5 meV.", "The remaining notes are on the crystal's structure and ground state.", "The magnetic order is undecided, since the lowest states are too close to rank with confidence.", "The gap depends on the order: in r²SCAN and on the same k-points, another state, with opposed spins and no net moment, has a gap that is 0.20 eV wider.", "Without a U, the gap in r²SCAN of a compound with moments on an open d shell can be several times too narrow."]}, "run_times": {"this_property": ["r²SCAN single point with band energies, 6 runs (4 atoms, 512 k-points, spin-polarised): from 8 s (bands at 1 k-point) to 23 s (bands at 320 k-points) on 4 vCPUs (AMD EPYC), summing to 1.7 min.", "BoltzTraP2, band interpolation and Boltzmann transport (4 atoms, 5 bands, 614 irreducible k-points): 10 s on 4 vCPUs (Intel Xeon).", "Together these used 7.6 vCPU-minutes."]}}